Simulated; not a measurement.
{"formula": "La2PdZn4Ge3", "space_group": "P-4m2", "property": "relaxed structure and formation energy", "method": {"name": "r²SCAN", "program": "dft", "known_error": "On alloys and other crystals with few anions or none in our tests, it missed measured formation enthalpies by 0.05 eV per atom and volumes by 1.5% on average. Its competing phases and elements may have used any of our builds. Put on one zero, their energies agreed within 0.13 meV per atom in nine of ten, but about one magnetic run in fifty ended in another state."}, "notes": ["A learned potential took the relaxation's first steps, and DFT finished it. No distortion of lower symmetry was looked for, except any that an order of spins or orbitals brings, so the crystal may be unstable against one.", "The hull is built from a list of measured and predicted phases of these elements, in the same method. Most of those were relaxed by a learned potential and then loosely by DFT, which in a few left the potential's cell as it was.", "In our tests the cohesive energies of 22 transition metals missed by 0.4 eV per atom on average, and a compound carries its elements' errors in proportion.", "The states at the Fermi level are averaged over about 0.1 eV.", "A label such as Zn1 counts that element's sites, in the structure's order.", "Our list of phases has no other structure of this formula, so none was compared."], "values": {"formation_energy_eV_per_atom": -0.601, "energy_above_hull_meV_per_atom": 51, "cohesive_energy_eV_per_atom": 3.55, "band_gap_eV": 0.0, "states_at_fermi_level_per_eV_per_atom": 0.37, "unenhanced_sommerfeld_coefficient_mJ_per_K2_per_mol_of_atoms": 0.88, "density_g_per_cm3": 7.39, "volume_Å3_per_atom": 19.4, "magnetic_order": "none", "dimensions_of_bonding": 3, "is_polar": false, "nearest_neighbours_Å": {"Zn–Ge": 2.48, "Pd–Zn": 2.53, "La–Ge": 3.27}, "neighbours": {"La": "6 Ge (4 at 3.27 and 2 at 3.38 Å), 8 Zn (4 at 3.29 and 4 at 3.42 Å) and 2 Pd at 3.38 Å", "Pd": "4 Zn at 2.53 Å, 4 Ge at 3.03 Å and 4 La at 3.38 Å [distorted cuboctahedron]", "Zn1 and Zn2": "4 Ge at 2.59 Å, 4 Zn at 3.03 Å and 4 La at 3.42 Å", "Zn3": "3 Ge (1 at 2.48 and 2 at 2.53 Å), 2 Pd at 2.53 Å and 4 La at 3.29 Å", "Ge1": "4 Zn at 2.53 Å, 4 Pd at 3.03 Å and 4 La at 3.38 Å [distorted cuboctahedron]", "Ge2": "5 Zn (1 at 2.48 and 4 at 2.59 Å) and 4 La at 3.27 Å"}, "lowest_mixture_of_other_formulas": [{"formula": "LaPdZnGe2", "space_group": "I-4m2", "share_of_atoms": 0.5, "formation_energy_eV_per_atom": -0.77, "structure_is_from": "Alexandria"}, {"formula": "LaZn3Ge", "space_group": "Cmcm", "share_of_atoms": 0.5, "formation_energy_eV_per_atom": -0.533, "structure_is_from": "Alexandria"}], "energy_above_that_mixture_meV_per_atom": 51}, "structure": {"cell": {"a": 4.291, "c": 10.534}, "sites": [["La", "2g", 0, 0.5, 0.2476], ["Pd", "1a", 0, 0, 0], ["Zn", "1c", 0.5, 0.5, 0.5], ["Zn", "1d", 0, 0, 0.5], ["Zn", "2g", 0, 0.5, 0.8728], ["Ge", "1b", 0.5, 0.5, 0], ["Ge", "2g", 0, 0.5, 0.6375]], "relaxed_in": "r²SCAN", "before_relaxation": {"source": "a calculated one from the Alexandria database", "space_group": "P-4m2", "cell": {"a": 4.299, "c": 10.705}, "sites": [["La", "2g", 0, 0.5, 0.248], ["Pd", "1a", 0, 0, 0], ["Zn", "1c", 0.5, 0.5, 0.5], ["Zn", "1d", 0, 0, 0.5], ["Zn", "2g", 0, 0.5, 0.8709], ["Ge", "1b", 0.5, 0.5, 0], ["Ge", "2g", 0, 0.5, 0.6386]]}}, "notes_on_the_results": {"notes": ["The formation energy is relative to double hcp La, fcc Pd (ferromagnetic in r²SCAN, unlike the real metal; the moments lower that metal by about 10 meV per Pd atom), hcp Zn and diamond Ge.", "No lower state came from starting with parallel or opposed spins."]}, "run_times": {"relaxation_and_ground_state": ["The learned potential PET-MAD, first guess at the structure, which DFT may not use (10 atoms): 9 s on 4 vCPUs (AMD EPYC).", "r²SCAN single point, 8 runs (10 atoms): from 13 s (192 k-points, light settings) to 36 s (192 k-points, spin-polarised, light settings) on 4 vCPUs (AMD EPYC), summing to 3.0 min.", "r²SCAN single point, 4 runs (20 atoms, spin-polarised, light settings): from 17 s (98 k-points) to 25 s (96 k-points) on 16 vCPUs (AMD EPYC), summing to 84 s.", "r²SCAN relaxation (10 atoms, 196 k-points, 6 steps): 30 s on 4 vCPUs (AMD EPYC).", "r²SCAN relaxation (10 atoms, 432 k-points, 4 steps): 13 s on 16 vCPUs (AMD EPYC).", "r²SCAN single point with band energies (10 atoms, 256 k-points, bands at 115 k-points): 15 s on 16 vCPUs (AMD EPYC).", "Together these used 45 vCPU-minutes."]}}